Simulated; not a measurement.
{"series": "Ions by the loss of OMe from SiEt(OMe)ₙ, in the gas", "what_changes": "the number of OMe ligands, n", "about": "These values are gathered from the members' own records, and the series may have further members that aren't given here. A pair of members is compared in the methods that have both. The methods disagree on it if two put it in opposite orders, each by more than any stated margin, and it's otherwise too close to tell if one is within that margin. Signs are counted likewise. A percentage is null where the mean size is within the margin. Agreement between methods doesn't show that they're right.", "quantities": [{"quantity": "the threshold at 0 K of dissociative attachment, with the electron on what is lost, in eV", "methods_and_checks": ["A threshold is the least energy that an electron has to bring for the parts at rest, with no barrier or resonance calculated, and a negative one means that the step gives out energy. Single points in PySCF, in a triple-zeta basis with diffuse functions (quadruple zeta for CCSD(T)), on ωB97X-D3(BJ) structures, with a shared spin–orbit shift and, unless the value is vertical, zero-point energy. A member may never have been made. Each ion has the lowest form that any start reached. Other isomers weren't searched for, and may lie lower. Thresholds of attachment aren't checked against measurements."], "members": [{"member": "e⁻ + SiEt(OMe) → SiEt + OCH3⁻", "ωB97M-V": 3.25, "PBE0-D3(BJ)": 3.07, "r²SCAN-D4": 3.05, "B2GP-PLYP-D3(BJ)": 3.18, "CCSD(T)": 3.19}, {"member": "e⁻ + SiEt(OMe)2 → SiEt(OMe) + OCH3⁻", "ωB97M-V": 1.71, "PBE0-D3(BJ)": 1.94, "r²SCAN-D4": 2.03, "B2GP-PLYP-D3(BJ)": 1.9, "CCSD(T)": 1.83}, {"member": "e⁻ + SiEt(OMe)3 → SiEt(OMe)2 + OCH3⁻", "ωB97M-V": 3.8, "PBE0-D3(BJ)": 3.55, "r²SCAN-D4": 3.49, "B2GP-PLYP-D3(BJ)": 3.73, "CCSD(T)": 3.79}], "agreement": {"margin": 0.05, "all methods": {"on_each_member's_sign": {"agree": 3, "disagree": 0}, "on_each_pair's_order": {"agree": 3, "disagree": 0}}, "PBE0-D3(BJ) against ωB97M-V": {"on_each_member's_sign": {"agree": 3, "disagree": 0}, "on_each_pair's_order": {"agree": 3, "disagree": 0}, "mean_difference": -0.0667, "mean_absolute_difference_as_percent_of_the_mean_size": 7.5, "mean_absolute_difference_in_changes_between_members_as_percent_of_their_mean_size": 23.0}, "r²SCAN-D4 against ωB97M-V": {"on_each_member's_sign": {"agree": 3, "disagree": 0}, "on_each_pair's_order": {"agree": 3, "disagree": 0}, "mean_difference": -0.0633, "mean_absolute_difference_as_percent_of_the_mean_size": 9.5, "mean_absolute_difference_in_changes_between_members_as_percent_of_their_mean_size": 30.1}, "B2GP-PLYP-D3(BJ) against ωB97M-V": {"on_each_member's_sign": {"agree": 3, "disagree": 0}, "on_each_pair's_order": {"agree": 3, "disagree": 0}, "mean_difference": 0.0167, "mean_absolute_difference_as_percent_of_the_mean_size": 3.8, "mean_absolute_difference_in_changes_between_members_as_percent_of_their_mean_size": 12.4}, "CCSD(T) against ωB97M-V": {"on_each_member's_sign": {"agree": 3, "disagree": 0}, "on_each_pair's_order": {"agree": 3, "disagree": 0}, "mean_difference": 0.0167, "mean_absolute_difference_as_percent_of_the_mean_size": 2.2, "mean_absolute_difference_in_changes_between_members_as_percent_of_their_mean_size": 8.6}}}, {"quantity": "the threshold at 0 K of dissociative ionisation, in eV", "methods_and_checks": ["A threshold is the least energy that an electron has to bring for the parts at rest, with no barrier or resonance calculated, and a negative one means that the step gives out energy. Single points in PySCF, in a triple-zeta basis with diffuse functions (quadruple zeta for CCSD(T)), on ωB97X-D3(BJ) structures, with a shared spin–orbit shift and, unless the value is vertical, zero-point energy. A member may never have been made. Each ion has the lowest form that any start reached. Other isomers weren't searched for, and may lie lower. The check that follows covers only the members that are marked as within it. On 16 measured thresholds of dissociative ionisation (of halomethanes, three hydrides and three carbonyls), ωB97M-V is off by a mean of 0.25 eV (2.1%), which passes the limit of 3% that was set beforehand, as do its trends."], "members": [{"member": "e⁻ + SiEt(OMe) → SiEt⁺ + OCH3 + 2 e⁻", "ωB97M-V": 11.29, "PBE0-D3(BJ)": 11.25, "r²SCAN-D4": 11.3, "B2GP-PLYP-D3(BJ)": 11.45, "CCSD(T)": 11.56}, {"member": "e⁻ + SiEt(OMe)2 → SiEt(OMe)⁺ + OCH3 + 2 e⁻", "ωB97M-V": 10.93, "PBE0-D3(BJ)": 10.89, "r²SCAN-D4": 10.9, "B2GP-PLYP-D3(BJ)": 11.03, "CCSD(T)": 11.19}, {"member": "e⁻ + SiEt(OMe)3 → SiEt(OMe)2⁺ + OCH3 + 2 e⁻", "ωB97M-V": 11.0, "PBE0-D3(BJ)": 10.85, "r²SCAN-D4": 10.86, "B2GP-PLYP-D3(BJ)": 11.01, "CCSD(T)": 11.18}], "agreement": {"margin": 0.05, "all methods": {"on_each_member's_sign": {"agree": 3, "disagree": 0}, "on_each_pair's_order": {"agree": 2, "disagree": 0, "too_close_to_tell": 1}}, "PBE0-D3(BJ) against ωB97M-V": {"on_each_member's_sign": {"agree": 3, "disagree": 0}, "on_each_pair's_order": {"agree": 2, "disagree": 0, "too_close_to_tell": 1}, "mean_difference": -0.0767, "mean_absolute_difference_as_percent_of_the_mean_size": 0.7, "mean_absolute_difference_in_changes_between_members_as_percent_of_their_mean_size": 30.6}, "r²SCAN-D4 against ωB97M-V": {"on_each_member's_sign": {"agree": 3, "disagree": 0}, "on_each_pair's_order": {"agree": 2, "disagree": 0, "too_close_to_tell": 1}, "mean_difference": -0.0533, "mean_absolute_difference_as_percent_of_the_mean_size": 0.5, "mean_absolute_difference_in_changes_between_members_as_percent_of_their_mean_size": 41.7}, "B2GP-PLYP-D3(BJ) against ωB97M-V": {"on_each_member's_sign": {"agree": 3, "disagree": 0}, "on_each_pair's_order": {"agree": 2, "disagree": 0, "too_close_to_tell": 1}, "mean_difference": 0.09, "mean_absolute_difference_as_percent_of_the_mean_size": 0.8, "mean_absolute_difference_in_changes_between_members_as_percent_of_their_mean_size": 41.7}, "CCSD(T) against ωB97M-V": {"on_each_member's_sign": {"agree": 3, "disagree": 0}, "on_each_pair's_order": {"agree": 2, "disagree": 0, "too_close_to_tell": 1}, "mean_difference": 0.237, "mean_absolute_difference_as_percent_of_the_mean_size": 2.1, "mean_absolute_difference_in_changes_between_members_as_percent_of_their_mean_size": 25.0}}}, {"quantity": "the threshold at 0 K of dissociative attachment, with the electron on what remains, in eV", "methods_and_checks": ["A threshold is the least energy that an electron has to bring for the parts at rest, with no barrier or resonance calculated, and a negative one means that the step gives out energy. Single points in PySCF, in a triple-zeta basis with diffuse functions (quadruple zeta for CCSD(T)), on ωB97X-D3(BJ) structures, with a shared spin–orbit shift and, unless the value is vertical, zero-point energy. A member may never have been made. Each ion has the lowest form that any start reached. Other isomers weren't searched for, and may lie lower. Thresholds of attachment aren't checked against measurements."], "members": [{"member": "e⁻ + SiEt(OMe) → SiEt⁻ + OCH3", "ωB97M-V": 3.95, "PBE0-D3(BJ)": 3.48, "r²SCAN-D4": 3.37, "B2GP-PLYP-D3(BJ)": 3.87, "CCSD(T)": 3.84}, {"member": "e⁻ + SiEt(OMe)2 → SiEt(OMe)⁻ + OCH3", "ωB97M-V": 3.09, "PBE0-D3(BJ)": 3.01, "r²SCAN-D4": 3.03, "B2GP-PLYP-D3(BJ)": 3.26, "CCSD(T)": 3.18}, {"member": "e⁻ + SiEt(OMe)3 → SiEt(OMe)2⁻ + OCH3", "ωB97M-V": 3.99, "PBE0-D3(BJ)": 3.88, "r²SCAN-D4": 3.9, "B2GP-PLYP-D3(BJ)": 4.16, "CCSD(T)": 4.12}], "agreement": {"margin": 0.05, "all methods": {"on_each_member's_sign": {"agree": 3, "disagree": 0}, "on_each_pair's_order": {"agree": 2, "disagree": 0, "too_close_to_tell": 1}}, "PBE0-D3(BJ) against ωB97M-V": {"on_each_member's_sign": {"agree": 3, "disagree": 0}, "on_each_pair's_order": {"agree": 2, "disagree": 0, "too_close_to_tell": 1}, "mean_difference": -0.22, "mean_absolute_difference_as_percent_of_the_mean_size": 6.0, "mean_absolute_difference_in_changes_between_members_as_percent_of_their_mean_size": 43.3}, "r²SCAN-D4 against ωB97M-V": {"on_each_member's_sign": {"agree": 3, "disagree": 0}, "on_each_pair's_order": {"agree": 2, "disagree": 0, "too_close_to_tell": 1}, "mean_difference": -0.243, "mean_absolute_difference_as_percent_of_the_mean_size": 6.6, "mean_absolute_difference_in_changes_between_members_as_percent_of_their_mean_size": 57.8}, "B2GP-PLYP-D3(BJ) against ωB97M-V": {"on_each_member's_sign": {"agree": 3, "disagree": 0}, "on_each_pair's_order": {"agree": 2, "disagree": 0, "too_close_to_tell": 1}, "mean_difference": 0.0867, "mean_absolute_difference_as_percent_of_the_mean_size": 3.8, "mean_absolute_difference_in_changes_between_members_as_percent_of_their_mean_size": 27.8}, "CCSD(T) against ωB97M-V": {"on_each_member's_sign": {"agree": 3, "disagree": 0}, "on_each_pair's_order": {"agree": 2, "disagree": 0, "too_close_to_tell": 1}, "mean_difference": 0.0367, "mean_absolute_difference_as_percent_of_the_mean_size": 3.0, "mean_absolute_difference_in_changes_between_members_as_percent_of_their_mean_size": 26.7}}}]}